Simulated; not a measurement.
{"formula": "Y5Al2Sb", "space_group": "I4/mcm", "property": "electric field gradients and quadrupole couplings", "method": {"name": "r²SCAN", "program": "dft", "known_error": "These runs use the DFT code's usual PAW data, as the ground state did."}, "notes": ["The gradients are for atoms at rest. Vzz is the tensor's principal value of largest size. A coupling is the size of eQVzz/h, for the isotope's tabulated quadrupole moment Q (Stone, IAEA, INDC(NDS)-0833, 2021). A site's number counts its element's sites in the structure's order.", "Spin–orbit coupling is left out, which can move the gradients at and beside Sb. In our tests it moved some heavy elements' by next to nothing, and Bi's in Bi₂Se₃ by over half.", "The gradients are those of the magnetic state, whose order, uneven filling of the orbitals or slight distortion can give a site a gradient or an asymmetry that the structure's symmetry forbids. Where it makes a site's atoms differ, the largest is given. An NQR line leaves out the hyperfine field of that order, which would split it."], "caution": "Some of these results are doubtful; see the notes after them.", "values": {"sites": {"Y1": {"Vzz_1e21_V_per_m2": 13.7, "asymmetry": 0.0}, "Y2": {"Vzz_1e21_V_per_m2": -3.02, "asymmetry": 0.45}, "Al": {"Vzz_1e21_V_per_m2": -1.35, "asymmetry": 0.85, "isotope": "27Al", "quadrupole_coupling_size_MHz": 4.8, "highest_NQR_line_MHz": 1.3}, "Sb": {"Vzz_1e21_V_per_m2": 1.36, "asymmetry": 0.0, "Vzz_axis": "along c (towards a neighbouring Y)", "isotope": "121Sb", "quadrupole_coupling_size_MHz": 17.9, "highest_NQR_line_MHz": 5.36}}}, "structure": {"cell": {"a": 7.991, "c": 13.643}, "sites": [["Y", "4c", 0, 0, 0], ["Y", "16l", 0.163, 0.663, 0.1463], ["Al", "8h", 0.3738, 0.8738, 0], ["Sb", "4a", 0, 0, 0.25]], "relaxed_in": "r²SCAN", "starting_structure": "a calculated one from the Alexandria database"}, "ground_state": {"method": "r²SCAN", "program": "dft", "energy_above_hull_meV_per_atom": 21, "magnetic_order": "ferromagnetic", "kind_of_order_is_decided_in_this_method": false}, "notes_on_the_results": {"notes": ["By Löwdin's projections in the DFT code, Sb's p orbital along the axis of Vzz holds 1.30 electrons, and the two across it 1.30 each on average. These counts move charge from anions to cations, so they compare only between sites with like neighbours, and to about 0.03 electron. In our tests an imbalance of under 0.2 electron followed the gradient poorly.", "At Y1, Y2 and Al, a coarser mesh of k-points may change the gradient by up to a quarter, or by 0.04 × 10²¹ V/m² where it is small.", "Where the asymmetry is near 1, Vzz's sign and axis say little.", "The remaining notes are on the crystal's structure and ground state.", "The crystal lies 21 meV per atom above another structure of this formula, one from our own calculations in space group Cmcm.", "The magnetic order is undecided, since the lowest states are too close to rank with confidence. DFT often gives a metal weak moments that the real one lacks, so this one's may not be real."]}, "run_times": {"this_property": ["r²SCAN single point with electric field gradients (16 atoms, 432 k-points, spin-polarised): 9.0 min on 4 vCPUs (Intel Xeon).", "r²SCAN single point with electric field gradients on a coarser k-mesh as a check (16 atoms, 200 k-points, spin-polarised): 2.5 min on 4 vCPUs (Intel Xeon).", "r²SCAN single point, 2 runs (16 atoms, 200 k-points, spin-polarised): 44 s to 1.8 min each on 16 vCPUs (AMD EPYC).", "Together these used 86 vCPU-minutes."]}}